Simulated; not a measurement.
{"formula": "MnNi2Pt8", "space_group": "C2/m", "property": "relaxed structure and formation energy", "method": {"name": "r²SCAN", "program": "our DFT code", "known_error": "On magnetic metals in our tests, it missed measured formation enthalpies by 0.08 eV per atom and volumes by 2% on average. Its competing phases and elements may have used any of our builds. Put on one zero, their energies agreed within 0.13 meV per atom in nine of ten, but about one magnetic run in fifty ended in another state."}, "notes": ["A learned potential took the relaxation's first steps, and DFT finished it. No distortion of lower symmetry was looked for, except any that an order of spins or orbitals brings, so the crystal may be unstable against one.", "The values with spin–orbit coupling rest on a further run, with no atom moved and the spins started along c. All the others leave it out. In our tests on six compounds, our DFT code and VASP differed by 0.01 eV per atom on average in the coupling's effect on the formation energy.", "The hull is built from a list of measured and predicted phases of these elements, in the same method. Most of those were relaxed by a learned potential and then loosely by DFT, which in a few left the potential's cell as it was.", "In our tests the cohesive energies of 22 transition metals missed by 0.4 eV per atom on average, and a compound carries its elements' errors in proportion.", "The states at the Fermi level are averaged over about 0.1 eV.", "A label such as Pt1 counts that element's sites, in the structure's order.", "The formation energy is relative to antiferromagnetic δ-Mn (lower in r²SCAN than its usual form), ferromagnetic fcc Ni and fcc Pt.", "Our list of phases has no other structure of this formula, so none was compared.", "r²SCAN can give a metal moments that are too large, or that the real one lacks, and can choose the wrong order."], "structure": {"cell": {"a": 13.909, "b": 3.884, "c": 6.154, "beta": 106.43}, "sites": [["Mn", "2a", 0, 0, 0], ["Ni", "4i", 0.2749, 0, 0.3634], ["Pt", "4i", 0.0986, 0, 0.4551], ["Pt", "4i", 0.1816, 0, 0.9208], ["Pt", "4i", 0.3589, 0, 0.8047], ["Pt", "4i", 0.4534, 0, 0.2734]], "relaxed_in": "r²SCAN", "before_relaxation": {"source": "a calculated one from the Alexandria database", "space_group": "C2/m", "cell": {"a": 13.989, "b": 3.913, "c": 6.176, "beta": 105.97}, "sites": [["Mn", "2a", 0, 0, 0], ["Ni", "4i", 0.2752, 0, 0.3665], ["Pt", "4i", 0.0976, 0, 0.452], ["Pt", "4i", 0.1818, 0, 0.9166], ["Pt", "4i", 0.3611, 0, 0.8091], ["Pt", "4i", 0.4533, 0, 0.2719]]}}, "values": {"formation_energy_eV_per_atom": -0.22, "energy_above_hull_meV_per_atom": 39, "cohesive_energy_eV_per_atom": 5.49, "band_gap_eV": 0.0, "states_at_fermi_level_per_eV_per_atom": 0.8, "unenhanced_sommerfeld_coefficient_mJ_per_K2_per_mol_of_atoms": 1.88, "density_g_per_cm3": 18.05, "volume_Å3_per_atom": 14.49, "magnetic_order": "ferromagnetic", "kind_of_order_is_decided_in_this_method": true, "net_moment_μB_per_formula_unit": 8.28, "formation_energy_with_spin_orbit_eV_per_atom": -0.205, "band_gap_with_spin_orbit_eV": 0.0, "states_at_fermi_level_with_spin_orbit_per_eV_per_atom": 0.86, "dimensions_of_bonding": 3, "is_polar": false, "nearest_neighbours_Å": {"Ni–Pt": 2.64, "Mn–Pt": 2.7}, "neighbours": {"Mn": "12 Pt at 2.70 to 2.78 Å [cuboctahedron]", "Ni": "10 Pt at 2.64 to 2.79 Å and 2 Ni at 2.78 Å [cuboctahedron]", "Pt1": "3 Ni (2 at 2.65 and 1 at 2.67 Å), 8 Pt at 2.69 to 2.95 Å and 1 Mn at 2.75 Å [cuboctahedron]", "Pt2": "3 Ni (1 at 2.67 and 2 at 2.79 Å), 8 Pt at 2.70 to 2.77 Å and 1 Mn at 2.70 Å [cuboctahedron]", "Pt3": "3 Ni (1 at 2.64 and 2 at 2.69 Å), 7 Pt at 2.69 to 2.81 Å and 2 Mn at 2.78 Å [cuboctahedron]", "Pt4": "1 Ni at 2.69 Å, 9 Pt at 2.72 to 2.81 Å and 2 Mn at 2.76 Å [cuboctahedron]"}, "shortest_distances_of_other_pairs_Å": {"Mn–Ni": 3.84, "Mn–Mn": 3.88}, "lowest_mixture_of_other_formulas": [{"formula": "NiPt2", "space_group": "I4/mmm", "share_of_atoms": 0.545, "formation_energy_eV_per_atom": -0.125, "structure_is_from": "Alexandria"}, {"formula": "MnPt5", "space_group": "Cmmm", "share_of_atoms": 0.273, "formation_energy_eV_per_atom": -0.357, "structure_is_from": "Alexandria"}, {"formula": "MnPt3", "space_group": "Pm-3m", "share_of_atoms": 0.182, "formation_energy_eV_per_atom": -0.515, "structure_is_from": "the Materials Project"}], "energy_above_that_mixture_meV_per_atom": 39}, "run_times": {"relaxation_and_ground_state": ["The learned potential PET-OMat, first guess at the structure, which DFT may not use (11 atoms): 9 s on 4 vCPUs (AMD EPYC).", "Our DFT code, r²SCAN single point (11 atoms, 72 k-points, spin-polarised): 29 s on 4 vCPUs (AMD EPYC).", "Our DFT code, r²SCAN single point, 14 runs (spin-polarised): from 11 s (11 atoms, 336 k-points, light settings) to 2.4 min (22 atoms, 192 k-points, light settings) on 16 vCPUs, summing to 11 min.", "Our DFT code, r²SCAN relaxation, 3 runs (spin-polarised): from 29 s (11 atoms, 240 k-points, 5 steps) to 83 s (44 atoms, 60 k-points, 4 steps) on 16 vCPUs, summing to 3.2 min.", "Our DFT code, r²SCAN single point with band energies (11 atoms, 600 k-points, bands at 404 k-points, spin-polarised): 65 s on 16 vCPUs (AMD EPYC).", "Our DFT code, r²SCAN single point with density of states (11 atoms, 135 k-points, 1,080-point k-mesh for the density of states, spin-polarised): 20 s on 16 vCPUs (AMD EPYC).", "Our DFT code, r²SCAN+SOC single point with density of states (11 atoms, 135 k-points, 1,080-point k-mesh for the density of states): 3.4 min on 16 vCPUs (Intel Xeon).", "Together these used 5.0 vCPU-hours."]}}